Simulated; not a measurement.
{"formula": "YPd2", "space_group": "Cmcm", "property": "plasma frequency and Fermi velocity", "method": {"name": "r²SCAN", "program": "The DFT code and BoltzTraP2 26.3.1", "known_error": "In our tests on 28 metals, its plasma frequencies missed the measured ones by 13% in the median and were mostly too high, most of all in the magnets Fe and FeSn, at 1.7 and 2.6 times the measured."}, "notes": ["BoltzTraP2 interpolated the bands from 316 irreducible k-points. The sums over the Fermi surface are at 300 K, without spin–orbit coupling. The plasma frequency is Drude's, unscreened. All electrons are taken to have one mean free path λ, which isn't calculated. Correlations that make electrons heavier are left out."], "values": {"plasma_frequency_eV": 4.35, "rms_fermi_velocity_1e5_m_per_s": 6.02, "resistivity_times_mean_free_path_1e-16_ohm_m2": 16.3, "lowest_plasma_frequency_eV": 4.02, "highest_plasma_frequency_eV": 4.81, "resistivity_times_mean_free_path_along_best_axis_1e-16_ohm_m2": 12.5, "resistivity_times_mean_free_path_along_worst_axis_1e-16_ohm_m2": 20.1}, "structure": {"cell": {"a": 3.883, "b": 13.5, "c": 4.297}, "sites": [["Y", "4c", 0, 0.1033, 0.25], ["Pd", "4c", 0, 0.4205, 0.25], ["Pd", "4c", 0, 0.7554, 0.25]], "relaxed_in": "r²SCAN", "starting_structure": "a calculated one from the Alexandria database"}, "ground_state": {"method": "r²SCAN", "program": "dft", "energy_above_hull_meV_per_atom": 68, "magnetic_order": "none"}, "notes_on_the_results": {"notes": ["The plasma frequency is 4.81 eV along c, 4.18 along a and 4.02 along b, with a root mean square of 4.35. On their own k-mesh, these sums have 0.38 states per eV and atom at the Fermi level.", "The resistivity times λ is 12.5 × 10⁻¹⁶ Ω m² along c, 18.2 along a and 20.1 along b, with a harmonic mean of 16.3."]}, "run_times": {"this_property": ["r²SCAN single point with band energies (6 atoms, 400 k-points, bands at 132 k-points): 24 s on 4 vCPUs (Intel Xeon).", "r²SCAN single point with band energies, 2 runs (6 atoms, 400 k-points): 12 s (bands at 316 k-points) and 13 s (bands at 320 k-points) on 16 vCPUs (Intel Xeon).", "BoltzTraP2, band interpolation and Boltzmann transport, 2 runs (6 atoms, 4 bands): 7 s (132 irreducible k-points) and 12 s (316 irreducible k-points) on 4 vCPUs (AMD EPYC).", "Together these used 9.5 vCPU-minutes."]}}